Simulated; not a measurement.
{"formula": "Cs2C2O4", "space_group": "P2_1/c", "property": "doping limits", "method": {"name": "r²SCAN supercells of the charged native defects, at one k-point, corrected for their size, and set against HSE06's band edges", "program": "VASP 6.6.1, with our DFT code for the band edges and the permittivity, and pydefect 0.10.1 for the correction", "known_error": "Where two crystals' limits differed by 0.75 eV or more, the one with the lower value had reached the higher measured carrier density in 26 of 26 p-type pairs, mostly against three oxides, and 36 of 47 n-type ones, and in wide gaps the limits can be too hopeful by 0.7 eV or more."}, "notes": ["A limit is the Fermi level at which the first of these native defects costs nothing, and says nothing of whether a dopant dissolves or is shallow.", "The remaining notes are on the crystal's structure and ground state.", "The gap in r²SCAN is typically 20 to 30% too narrow, by our tests."], "caution": "Some of these results are doubtful; see the notes after them.", "structure": {"cell": {"a": 6.587, "b": 10.968, "c": 8.641, "beta": 97.28}, "sites": [["Cs", "4e", 0.2144, 0.2018, 0.0177], ["Cs", "4e", 0.2693, 0.5894, 0.1663], ["C", "4e", 0.1894, 0.5563, 0.7754], ["C", "4e", 0.3343, 0.6085, 0.6671], ["O", "4e", 0.046, 0.625, 0.8052], ["O", "4e", 0.2262, 0.0494, 0.3297], ["O", "4e", 0.2768, 0.6072, 0.5227], ["O", "4e", 0.5002, 0.152, 0.7657]], "relaxed_in": "r²SCAN", "starting_structure": "a measured one from the Crystallography Open Database"}, "values": {"host_band_gap_eV": 5.91, "p_type_limit_above_valence_band_eV": 1.51, "n_type_limit_below_conduction_band_eV": 2.55, "growth_for_these_limits": "the only one that competing phases leave", "are_only_lower_bounds": true}, "ground_state": {"method": "r²SCAN", "program": "our DFT code", "energy_above_hull_meV_per_atom": 19, "magnetic_order": "none"}, "notes_on_the_results": {"notes": ["The limits are from vacancies of Cs, C and O; the vacancy of a whole C₂O₄ group; interstitial Cs, C and O; the antisites Cs on C, Cs on O, C on Cs, C on O, O on Cs and O on C. Of the sites of O, only three were calculated. Net charges are in brackets, with any spin. The elements' usual charges are no guide here, so each is taken with its electrons paired at growing charges of both signs, up to one that is too great for it, and beyond 4 only as far as its ions' full charges lead. One that involves only Cs keeps its usual charge, though. Unpaired electrons are tried where one of those states has a level for them. A listed state needn't be the defect's stable one anywhere in the gap, and at a high charge may include carriers that the host traps beside it. A defect that rebuilds its bonds in a way that wasn't calculated may cost less, which would make a limit too hopeful. No group was calculated as an interstitial. The supercell has 64 atoms, and its images lie 10.2 Å apart. There, at one mean-value k-point, away from Γ, VASP relaxed 195 defect structures with PBEsol, and then, with r²SCAN, each defect's best at each charge that it held. A relaxation stops, often at its first step in the second functional, once it is predicted to gain under 4 meV more in the first or 8 meV in the second, and that gain is counted. One that runs out of steps may have up to 50 meV left. The size correction (after Kumagai and Oba) uses a static permittivity of 5.9 to 7.0 by axis.", "Aligned by the mean electrostatic potential, HSE06's valence-band top lies 0.81 eV below r²SCAN's, and its conduction-band bottom 0.43 eV above r²SCAN's, whose gap is 4.67 eV with the supercell's settings. The chemical potentials are bounded by the crystal's competing phases, calculated in our DFT code with r²SCAN at 0 K, and by O₂ at 1000 K and 1 bar, with free energies from CODATA and the NIST-JANAF tables. Any lower form of its own formula is ignored. These energies put the crystal 19 meV per atom above its competing phases of other formulas, which is within the functional's error, so it is taken as level with them, which narrows the chemical potentials' range or fixes them.", "p-type limit: 1.51 eV, counted from the valence-band top into the gap. With the Fermi level there, the C₂O₄ vacancy (2+) costs nothing. This is with chemical potentials, counted from the elements at 0 K, of −2.27 eV for Cs, 0.00 eV for C and −2.25 eV for O, in equilibrium with elemental C, solid Cs₂C₂O₅ from our own calculations and solid Cs₂CO₃ from the Materials Project. The limit depends on how stable solid Cs₂C₂O₅ really is, for which only a predicted structure was used.", "In that growth, with the Fermi level at the valence-band top, the formation energies, in the order in which the donors would pin it, are −3.03 eV for the C₂O₄ vacancy (2+), −0.71 eV for the O vacancy (2+), −0.25 eV for interstitial Cs (+), 0.33 eV for the C₂O₄ vacancy (+, spin 1/2), 0.44 eV for the O vacancy (+, spin 1/2), 1.36 eV for interstitial C (2+), 1.39 eV for interstitial C (+, spin 1/2), 4.33 eV for O on Cs (3+), 1.63 eV for C on O (+, spin 1/2), 3.70 eV for the C vacancy (2+), 2.02 eV for the C vacancy (+, spin 1/2), 2.25 eV for Cs on O (+), 4.02 eV for interstitial O (+, spin 1/2), 4.43 eV for C on Cs (+), 4.48 eV for Cs on C (+), 4.96 eV for O on C (+, spin 1/2) and 7.18 eV for O on Cs (+). Where a defect costs more at a greater charge, by these energies it never takes that charge with the Fermi level in the gap. For a lower form of the O vacancy (2+), interstitial Cs (2+), a lower form of Cs on C (+), Cs on O (3+), Cs on O (2+), a lower form of C on Cs (+), O on Cs (2+) and O on C (2+) there is only a rough estimate from PBEsol, by which each would pin the Fermi level later. Around the C₂O₄ vacancy (2+), its 6 nearest Cs (at first 3.58 to 4.20 Å away) move about 0.15 Å outwards, and its nearest O (at first 4.27 Å away) moves about 0.2 Å inwards, counted from where the group's middle was.", "n-type limit: 2.55 eV, counted from the conduction-band bottom into the gap. With the Fermi level there, the Cs vacancy (−) costs nothing. This is in the same growth. The limit depends on how stable solid Cs₂C₂O₅ really is, for which only a predicted structure was used.", "In that growth, with the Fermi level at the conduction-band bottom, the formation energies, in the order in which the acceptors would pin it, are −2.55 eV for the Cs vacancy (−), −2.55 eV for interstitial O (2−), −1.17 eV for interstitial O (−, spin 1/2), −1.97 eV for the C vacancy (2−), −1.62 eV for C on Cs (2−, spin 1/2), −0.62 eV for interstitial C (2−), −0.15 eV for the C vacancy (−, spin 1/2), 0.36 eV for O on C (2−), 0.37 eV for interstitial C (−, spin 1/2), 1.19 eV for C on Cs (3−), 1.06 eV for the O vacancy (2−), 1.72 eV for C on O (2−), 1.02 eV for O on C (−, spin 1/2), 1.29 eV for the O vacancy (−, spin 1/2), 1.50 eV for O on Cs (−), 1.66 eV for C on Cs (−), 2.01 eV for C on O (−, spin 1/2) and 2.04 eV for Cs on C (−). Where a defect costs more at a greater charge, by these energies it never takes that charge with the Fermi level in the gap. For Cs on C (3−), Cs on O (−), Cs on O (3−), C on Cs (4−), O on Cs (3−), O on Cs (2−) and O on C (4−) there is only a rough estimate from PBEsol, by which each would pin the Fermi level later. Around the Cs vacancy (−), its 10 nearest O (at first 3.08 to 3.72 Å away) move about 0.2 Å outwards, and its 4 nearest C (at first 3.34 to 3.56 Å away) move about 0.1 Å outwards.", "HSE06 often falls short in a gap this wide. DD-RSH-CAM, a hybrid whose exact exchange follows the crystal's screening in r²SCAN, puts the band edges 8.9 eV apart, by our DFT code and without spin–orbit coupling. In oxides that is often 0.5 eV or more too wide. With its edges in place of HSE06's, the same defects would give a p-type limit of 3.47 eV and an n-type limit of 3.60 eV. That can't be trusted across so large a difference, but the limits from HSE06 are probably too hopeful.", "The C vacancy (4+), the O vacancy (4+), the O vacancy (3+), the C₂O₄ vacancy (4+), the C₂O₄ vacancy (3+), interstitial C (4+), interstitial C (3+), interstitial O (2+), Cs on C (3+), C on Cs (3+), C on Cs (2+), C on O (2+), C on O (4+), C on O (3+) and O on C (4+) are left out, since each doesn't hold that charge here, and takes electrons from the valence band or from distant atoms. The C vacancy (4−), the O vacancy (4−), the C₂O₄ vacancy (2−), interstitial C (4−), interstitial O (4−), C on O (4−) and O on C (6−) are left out, since each doesn't hold that charge here, and gives electrons to the conduction band or to distant atoms. The C vacancy (3+), Cs on C (2+), O on Cs (4+) and O on C (3+) are left out, since each gave no energy, so a limit may in truth lie deeper in the gap. Whether a defect holds a charge was tested only in PBEsol or r²SCAN, so a state that is left out might be held with the Fermi level between r²SCAN's band edge and HSE06's. One of the runs for each of interstitial C (2+), interstitial C (4+), Cs on C (3+), C on Cs (+), C on Cs (3+), O on Cs (3+), O on C (2+) and O on Cs (3−) gave no usable energy, so a cheaper form may have been missed. A hole or an electron in a wide orbital that is made of a band's own states is taken to move with that band's edge from r²SCAN to HSE06. The formation energies above include that change, which is 1.63 eV for the C vacancy (2+), 0.81 eV for interstitial O (+, spin 1/2), 1.63 eV for O on Cs (+) and 1.63 eV for O on Cs (3+).", "The remaining notes are on the crystal's structure and ground state.", "Only estimates put some other structures of this formula higher, so one may still be lower. They rest partly on a stored DFT result in our DFT code's r²SCAN+rVV10, shifted by a fit to the scale of our DFT code's r²SCAN, and partly on a structure that a learned potential relaxed, and DFT didn't."]}, "run_times": {"this_property": ["Our DFT code, r²SCAN single point (32 atoms, 20 k-points): 27 s on 4 vCPUs (AMD EPYC).", "Our DFT code, HSE06 single point with band energies (32 atoms, 12 k-points, bands at 2 k-points): 3.5 min on 16 vCPUs (AMD EPYC).", "Our DFT code, r²SCAN single point with band energies (32 atoms, 45 k-points, bands at 4 k-points): 11 s on 16 vCPUs (AMD EPYC).", "Our DFT code, r²SCAN DFPT Γ-point phonons, permittivity and Born charges with their ground state (32 atoms, 20 k-points, further k-points of its own for the field's response): 81 s on 16 vCPUs (AMD EPYC).", "pydefect, finite-size charge corrections, 216 runs: 2 to 6 s each on 4 vCPUs, summing to 9.1 min.", "Our DFT code, r²SCAN DFPT permittivity and Born charges with their ground state (32 atoms, 20 k-points, further k-points of its own for the field's response): 27 s on 16 vCPUs (AMD EPYC).", "Our DFT code, RPA@r²SCAN dielectric matrix at one q-point with its ground state (32 atoms, 2 k-points, 2,584 empty bands, 100 eV screening cutoff): 2.5 min on 16 vCPUs (AMD EPYC).", "Our DFT code, DD-RSH-CAM single point (32 atoms, 12 k-points): 2.8 min on 16 vCPUs (AMD EPYC).", "Our DFT code, DD-RSH-CAM's screened stand-in single point with band energies (32 atoms, 12 k-points, bands at 2 k-points): 5.5 min on 16 vCPUs (AMD EPYC).", "Its runs, timed or not, include those on the perfect crystal, and any on an element, but not those behind its hull of competing phases."]}}